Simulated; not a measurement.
{"subject": "Segregation of B in place of Si to the coincidence interface of Si-terminated NiSi2(111) with N-terminated TiN(111)", "series": ["Guests in place of Si at the coincidence interface of Si-terminated NiSi2(111) with N-terminated TiN(111), in which the guest changes", "B in place of Si at the interfaces of NiSi2 (fluorite), in which the other material or the faces that meet changes"], "method": "Plane-wave PAW r²SCAN, at a cutoff of 510 eV, with no spin–orbit coupling, zero-point energy or entropy. The periodic cell has 192 sites and one guest for every 0.88 nm² of the interface, 10.1 Å from its images. Its size is fixed, and its second interface, whose atoms are held, is 16.2 Å away across the NiSi2. The learned potential PET-MAD proposed forms at the interface from 88 starts. r²SCAN relaxed 7 of those forms, mostly the likeliest to be lowest. The perfect crystal, in a cell of 96 sites, was searched likewise. Throughout, the perfect crystal included, the guest replaces one Si atom. It may prefer another sort of site, which isn't compared here. A guest beside a vacancy wasn't tried, and a large one may lie lower there. Nor was it tried on the sites of the TiN or inside that, where it may lie lower. Relaxations ran to 0.015 eV/Å, looser than the program's default, on 4 k-points with a Gaussian smearing of 0.25 eV. Each energy is a single point on 27 k-points, at a smearing of 0.15 eV, with a search for lower electronic states, extrapolated to no smearing. In those the program solves a few k-points and interpolates to the rest, which isn't its default, and the search's trials take a coarser mesh. The other cells' meshes are about as dense. The other methods are such single points on r²SCAN's lowest structures, scaled to their own volume of NiSi2: PBEsol (480 eV, lengths × 1.0007) and RPBE (480 eV, lengths × 1.0174). Neighbours are an element's atoms up to 1.25 times as far as its nearest. A segregation energy is a form's energy less that of the guest's lowest form in the perfect crystal, so a negative one means that the interface binds it. Whether the guest would dissolve or precipitate isn't tested.", "known_errors": "In our tests on 6 cases at interfaces, twice the area moved the lowest segregation energy by 0.04 eV on average (8% of the mean size, and at most 0.11 eV), and the change in the work of separation by 0.07 eV on average (8% of the mean size, and at most 0.18 eV). Harder searches on other potentials found a form over 0.05 eV lower, in the bulk or at the interface, in none of 20 random cases, and on the faces in 4 of 20. None of those tests had a compound wire or SiO2. ", "lab_check": "Too few measurements could be compared to pass or fail our segregation energies at interfaces. Against the only one, a loosely measured enthalpy at Al's interface with Al₂O₃, r²SCAN bound the guest too weakly, by 57% of the measured size.", "clean_interface": {"method": "r²SCAN", "surface_cells_of_wire_and_partner": [7, 12], "angle_between_their_shortest_lattice_vectors_deg": 10.9, "wire_strain_percent": 0, "partner_principal_strains_percent": [-2.8, -2.8], "wire_thickness_A": 16.2, "partner_thickness_A": 8.8, "wire_atoms_in_a_full_layer": 21, "wire_atoms_added_at_the_interface": 3, "wires_outer_layers": [{"atoms": 24, "spacing_from_the_partners_first_layer_A": 2.59}], "pairs_across_the_interface": {"Ni-N": {"shortest_A": 3.07}, "Ni-Ti": {"shortest_A": 3.98}, "Si-N": {"shortest_A": 1.75, "within_2.18_A": {"pairs_per_nm2": 18.2, "mean_A": 1.8}}, "Si-Ti": {"shortest_A": 2.71, "within_3.25_A": {"pairs_per_nm2": 17.1, "mean_A": 2.85}}}, "a_layer_of_the_wire": "It has 3 planes, over which its values are means. The outermost plane is 1.34 Å from the partner's first layer.", "work_of_separation_J_m2": 2.69, "parted_face": "The faces keep the interface's own arrangement or number of atoms, so they aren't both perfect.", "work_of_adhesion_against_a_perfect_face_J_m2": 2.26, "work_of_parting_one_layer_within_the_wire_J_m2": 2.46, "doubts": ["Some of these results are doubtful; see the notes after them."], "found_by": "learned potentials' searches over translations and the number of the wire's formula units, with the lowest forms relaxed in r²SCAN. The orientation and termination were chosen, and the interface was kept sharp.", "antisites": "The clean interface already has Si on a site of the crystal's Ni (1.7 Å from the plane) and Ni on a site of the crystal's Si (4.1 Å from the plane). Sites here are named by their atoms in the clean cell. So a guest or vacancy in such an atom's place is really on the other sublattice, and its binding includes that antisite's removal, while the other element in its place restores the crystal's order.", "notes_on_the_results": {"doubts": ["At this strain the bare N-terminated face is metastable. "]}}, "in_the_perfect_crystal": [{"form": "in place of Si", "r²SCAN": {"site_without_the_guest": {"neighbours": "4 Ni at a mean 2.33 Å and 6 Si at a mean 2.69 Å", "Voronoi_volume_A3": 14.0}, "guest_to_neighbours_A": {"Ni": [2.27, 2.27, 2.27, 2.27], "Si": [2.63, 2.63, 2.64, 2.64, 2.64, 2.64]}, "guest_Voronoi_volume_A3": 13.1, "largest_move_of_the_host_A": 0.06, "guest_Bader_charge_e": -0.14}}], "at_the_interface": [{"form": "off its site, 0.5 Å from the plane, with one Si site left empty 2.0 Å away", "such_places_per_nm2": 1.14, "r²SCAN": {"site_without_the_guest": {"neighbours": "3 N at a mean 1.83 Å and 1 Ni at a mean 2.27 Å", "Voronoi_volume_A3": 11.9}, "guest_off_that_site_A": 1.98, "guest_to_neighbours_A": {"N": [1.33], "Ni": [1.81]}, "guest_Voronoi_volume_A3": 13.3, "largest_move_of_the_host_A": 0.28, "guest_Bader_charge_e": 1.07, "segregation_energy_eV": -0.98}}, {"form": "in place of Si, on the plane (the tightest site)", "such_places_per_nm2": 1.14, "r²SCAN": {"site_without_the_guest": {"neighbours": "3 N at a mean 1.80 Å, 1 Ni at a mean 2.29 Å and 3 Si at a mean 2.73 Å", "Voronoi_volume_A3": 9.8}, "guest_off_that_site_A": 0.33, "guest_to_neighbours_A": {"N": [1.52, 1.61, 1.64]}, "guest_Voronoi_volume_A3": 8.0, "largest_move_of_the_host_A": 0.35, "guest_Bader_charge_e": 1.6, "segregation_energy_eV": -0.81}}, {"form": "in place of Si, 2.0 Å from the plane", "such_places_per_nm2": 1.14, "r²SCAN": {"site_without_the_guest": {"neighbours": "3 Ni at a mean 2.24 Å and 5 Si at a mean 2.55 Å", "Voronoi_volume_A3": 13.6}, "guest_to_neighbours_A": {"Ni": [2.08, 2.09, 2.15], "Si": [2.25, 2.37, 2.39, 2.55, 2.69]}, "guest_Voronoi_volume_A3": 12.0, "largest_move_of_the_host_A": 0.24, "guest_Bader_charge_e": -0.32, "segregation_energy_eV": -0.8}}, {"form": "in place of Si, on the plane", "such_places_per_nm2": 1.14, "r²SCAN": {"site_without_the_guest": {"neighbours": "3 N at a mean 1.79 Å and 1 Ni at a mean 2.12 Å", "Voronoi_volume_A3": 10.4}, "guest_to_neighbours_A": {"N": [1.59, 1.59, 1.65], "Ni": [2.11]}, "guest_Voronoi_volume_A3": 7.9, "largest_move_of_the_host_A": 0.66, "guest_Bader_charge_e": 1.63, "segregation_energy_eV": -0.8}}, {"form": "in place of Si, 0.6 Å from the plane", "such_places_per_nm2": 1.14, "r²SCAN": {"site_without_the_guest": {"neighbours": "1 N at a mean 1.78 Å, 2 Ni at a mean 2.46 Å and 4 Si at a mean 2.73 Å", "Voronoi_volume_A3": 14.1}, "guest_off_that_site_A": 1.04, "guest_to_neighbours_A": {"N": [1.33], "Ni": [1.83]}, "guest_Voronoi_volume_A3": 14.0, "largest_move_of_the_host_A": 0.69, "guest_Bader_charge_e": 1.1, "segregation_energy_eV": -0.7}}, {"form": "in place of Si, on the plane", "such_places_per_nm2": 1.14, "r²SCAN": {"site_without_the_guest": {"neighbours": "3 N at a mean 1.81 Å and 1 Ni at a mean 2.19 Å", "Voronoi_volume_A3": 10.2}, "guest_off_that_site_A": 0.75, "guest_to_neighbours_A": {"N": [1.45, 1.58]}, "guest_Voronoi_volume_A3": 9.1, "largest_move_of_the_host_A": 0.23, "guest_Bader_charge_e": 1.1, "segregation_energy_eV": -0.5}}, {"form": "off its site, 2.1 Å from the plane, with one Si site (the roomiest) left empty 2.4 Å away", "such_places_per_nm2": 1.14, "r²SCAN": {"site_without_the_guest": {"neighbours": "4 Ni at a mean 2.36 Å and 5 Si at a mean 2.73 Å", "Voronoi_volume_A3": 15.3}, "guest_off_that_site_A": 2.42, "guest_to_neighbours_A": {"Si": [1.99, 2.2, 2.3], "Ni": [2.06, 2.13, 2.15]}, "guest_Voronoi_volume_A3": 11.3, "largest_move_of_the_host_A": 0.54, "guest_Bader_charge_e": -0.93, "segregation_energy_eV": 0.38}}], "lowest_form": {"segregation_energy_eV": {"r²SCAN": -0.98, "PBEsol": -0.69, "RPBE": -1.2}, "agreement": "The methods agree on the sign. In r²SCAN, PBEsol and RPBE the interface binds the guest. They span 0.51 eV, or 42% of the largest."}, "cohesion": {"method": "The cell is parted between its two materials by 13 Å of vacuum, with a dipole correction, and relaxed. The change in the work of separation is the guest's energy on the faces less that in its lowest form at the interface (Rice and Wang's measure), so a positive one strengthens it and a negative one embrittles it. This is ideal brittle parting, with no plasticity, and it matters only as far as the guest gathers there. r²SCAN relaxed 5 of the potential's forms on the faces. The two materials stay joined at the cell's second interface.", "lab_check": "This sort missed its lab check, of the sign of a guest's effect on adhesion. With the guest in the lowest form that counted on either face, r²SCAN (in some cases r²SCAN+rVV10) had the right sign in 12 of 13 cases where it lowers a measured adhesion, and in 6 of 11 where it raises one (3 of 11 before we found values on oxides' faces unsound, and stopped counting them). With the guest kept on the wire's face those were 9 of 13 and 9 of 11. Most of the measurements are loose, and a bare face can be far more reactive than a real one.", "doubts": ["Some of these results are doubtful; see the notes after them."], "with_the_guest_on_the_face_of_the_wire": {"form": "1.1 Å beneath the outermost plane of the face of NiSi2, though open to the vacuum, with one Si site left empty 2.3 Å away", "r²SCAN": {"site_without_the_guest": {"neighbours": "2 Ni at a mean 2.40 Å and 3 Si at a mean 2.57 Å"}, "guest_off_that_site_A": 2.26, "guest_to_neighbours_A": {"Si": [1.9, 1.98, 2.1], "Ni": [2.08, 2.29]}, "largest_move_of_the_host_A": 0.85, "guest_Bader_charge_e": -1.65, "change_in_work_function_eV": -0.3, "segregation_energy_eV": -0.97}, "change_in_work_of_separation_eV_per_guest": {"r²SCAN": 0.01, "PBEsol": -0.31, "RPBE": 0.01}}, "with_the_guest_on_the_face_of_the_other_material": {"form": "0.4 Å beyond the outermost plane of the face of TiN, with one Si site left empty on the other face", "r²SCAN": {"site_without_the_guest": {"neighbours": "3 Ni at a mean 2.36 Å and 4 Si at a mean 2.64 Å"}, "guest_to_neighbours_A": {"N": [1.48, 1.48, 1.48]}, "largest_move_of_the_host_A": 0.91, "guest_Bader_charge_e": 2.21, "change_in_work_function_eV": -0.91}}, "notes_on_the_results": {"doubts": ["The clean NiSi2 parts more easily within itself, so this isn't where the joint would break, and its own atoms may also gain by staying on the other face.", "So its faces are metastable, and the value of a guest that disturbs them is unsure by up to about 1.0 eV."]}}, "structure": {"about": "The lowest form at the interface, relaxed in r²SCAN, in Å, from the guest outwards. The interface is normal to z.", "cell": [[9.52, 3.298, 0.0], [-7.616, 6.596, 0.0], [-0.016, -0.353, 24.929]], "atoms": "B 0.00 0.00 0.00; N 0.17 -0.28 1.29; Ni -0.36 0.54 -1.69; Si -2.45 -0.18 -0.56; Si -0.39 2.65 -0.66; Ti -1.18 0.89 2.33; N -0.72 2.52 1.12; N -2.69 0.20 1.15; Si -0.14 -1.59 -2.55; Ti 1.72 0.32 2.52; Ti -0.19 -1.88 2.49; N 2.17 1.97 1.19; Si 1.65 1.51 -2.42; N 2.98 -0.66 1.29; N -1.65 -2.59 1.30; N 0.99 -3.04 1.31; Si 3.40 0.81 0.40; Si -0.42 -3.53 0.41; Si -2.34 -2.55 -1.18; Ni 1.81 -2.68 -1.74; Si -2.13 1.72 -2.47; N 0.42 1.41 3.66; Ti 0.70 3.03 2.47; N -1.47 -0.80 3.62; Si -0.23 0.60 -3.99; Ni -0.45 -3.64 -1.71; Ti -3.05 -1.43 2.30; N 1.42 -1.37 3.64; Ni 3.73 0.57 -1.76; Ti 2.65 -2.41 2.18; Si 2.38 3.59 0.41; Ni 1.60 3.71 -1.74; Ni -4.08 0.74 -1.86; Si 3.67 -1.61 -2.37; Ni -2.03 3.86 -1.78; Ti -2.12 3.55 2.26; N -2.42 1.94 3.57; Ti -4.03 1.36 2.22; Ti 0.13 -0.23 4.88; Si -3.90 2.90 -0.73; N -3.74 3.00 1.05; Ni -2.04 -2.70 -3.60; Si -3.94 -1.55 -2.67; N 3.30 0.83 3.74; Si 1.76 -2.63 -3.99; Ni -0.10 -1.54 -4.87; Ti 3.67 2.49 2.58; N 4.79 1.34 1.35; N -0.53 -3.57 3.71; Ti 4.61 -0.32 2.50; Ni 1.71 1.64 -4.82; Si 3.63 0.56 -4.04; N -0.54 4.12 3.65; Ni -2.10 1.67 -4.86; Ti -2.73 0.29 4.83; Ti -0.81 2.49 4.91; N -4.27 -0.27 3.65; N 2.33 3.58 3.74; Si 5.60 -0.90 -0.50; Ti 2.03 1.97 4.97; Ti -1.79 -2.48 4.89; Si -4.02 0.64 -4.10; Ti 2.98 -0.83 4.91; Si 1.69 3.84 -4.03; Ti 1.11 -3.01 4.90; N 4.23 -1.96 3.62; Si 1.77 -0.52 -5.61; N -5.71 0.80 1.33; Si -2.07 -0.58 -5.52; Si -2.08 3.87 -4.03; Si -5.84 -0.52 -1.40; N 5.81 -1.30 1.21; Si -0.19 2.75 -5.59; Ni 3.67 -1.61 -4.84; N -1.12 0.87 6.13; N -0.19 -1.91 6.06; N 1.73 0.27 6.13; Ni -4.05 -1.56 -4.92; Si -0.28 -3.73 -5.48; Si -6.08 1.79 -2.42; Ti -3.68 3.00 4.87; N -5.21 2.49 3.63; Ti 1.08 4.67 4.94; N 0.74 3.05 6.19; N -3.05 -1.34 6.11; Ti 4.88 1.36 4.94; N 6.16 0.27 3.67; N 2.70 -2.53 6.15; Si -0.16 -1.59 -7.14; Si -4.00 2.80 -5.57; Ti -1.36 -0.77 7.28; N -3.96 1.38 6.16; N -2.10 3.57 6.21; Ti -5.55 0.81 4.94; Si 1.72 1.68 -7.12; Ti -6.80 1.96 2.61; Ti 1.38 -1.49 7.29; Ti 0.54 1.38 7.44; N 3.62 2.48 6.19; Si -2.07 1.68 -7.14; N 4.56 -0.30 6.18; Ti 5.82 -1.38 4.94; Ti 7.37 -0.86 2.43; Ni -5.94 1.75 -4.80; Si 5.61 -0.47 -5.51; Si 7.41 -1.62 -2.55; Ti -2.36 1.89 7.47; Ti -0.60 -3.49 7.31; Si -5.94 -0.47 -5.54; Ni 1.76 -0.52 -7.95; Ti 3.30 0.76 7.43; Si 3.67 -1.60 -7.13; Ni -2.06 -0.49 -7.94; Si -3.97 -1.60 -7.16; Ni -0.16 2.80 -7.93; N 0.25 -0.32 8.46; N -8.29 1.43 1.22; Ti -4.26 -0.24 7.41; Ti 2.29 3.61 7.42; Ti -0.49 4.20 7.49; Si -0.15 0.60 -8.69; Ni -0.19 -3.77 -7.93; Ti 4.18 -1.95 7.49; N -0.73 2.48 8.53; N -1.80 -2.34 8.46; N -2.60 0.19 8.60; Ni 7.43 -1.69 -4.88; N 0.98 -3.11 8.47; N 2.84 -0.89 8.63; N 2.15 1.94 8.69; Si 1.74 -2.71 -8.69; Ni -3.98 2.79 -7.91; Si -2.09 -2.69 -8.69; N -6.86 1.92 6.13; Si -5.92 1.73 -7.10; Si 3.65 0.63 -8.67; Ti -5.32 2.39 7.43; Si -4.00 0.59 -8.65; Ti 6.11 0.37 7.43; N 7.37 -0.81 6.15; Si 1.74 3.91 -8.66; Ni 5.54 -0.50 -7.93; Si -2.07 3.90 -8.68; N -3.71 2.93 8.53; Ni -5.90 -0.48 -7.85; Si 1.46 -0.66 9.77; N 4.82 1.47 8.68; Si -2.10 -1.11 9.77; N -5.62 0.72 8.68; N 5.79 -1.29 8.53; Si 1.75 -0.51 -10.27; Si 7.45 -1.59 -7.14; Si -2.05 -0.49 -10.26; Si -0.33 2.45 10.21; Si 3.63 2.48 9.57; Si 0.09 -3.99 9.78; Si -0.14 2.82 -10.25; Si -0.17 -3.77 -10.25; Ni 1.72 1.44 10.75; Ni -0.12 0.63 -11.02; Ni -0.17 -1.93 10.97; Si -3.92 2.60 10.21; Ni -2.16 1.34 11.01; Si -3.97 2.79 -10.24; Ni 1.76 -2.73 -11.02; Si -0.21 0.27 11.52; Ni -2.10 -2.68 -11.02; Ni 3.63 0.65 -10.97; Ni -4.04 -1.97 10.75; Si 5.53 -0.48 -10.25; Ni -3.99 0.57 -10.96; Si 5.63 -0.94 10.21; Ni 3.65 -1.84 10.99; Si -5.88 -0.49 -10.18; Ni 1.79 3.92 -10.97; Si -0.16 -1.59 -11.75; Ni -2.06 3.91 -11.02; Si -2.09 1.66 -11.71; Si 1.75 -3.00 11.52; Si -2.05 -3.06 11.51; Si 1.75 1.75 -11.87; Si 3.57 0.32 11.59; N -8.43 1.53 8.63; Si -3.99 0.19 11.59; Si 1.81 3.59 11.60; Si -2.07 3.57 11.57; Ni -5.82 1.34 10.75; Si 3.62 -1.54 -11.73; Si -4.00 -1.60 -11.87; Si -5.84 1.68 -11.87; Ni 7.52 -1.99 10.99; Si 7.51 -1.58 -11.73"}, "run_times": ["relaxations with the learned potential PET-MAD, which propose the guest's sites, 3 runs (96 to 192 atoms): 50 to 1,011 s each on 16 vCPUs (AMD EPYC, Intel Xeon).", "r²SCAN relaxation, 14 runs (96 to 192 atoms): 63 to 2,227 s each on 8 vCPUs (AMD EPYC, Intel Xeon).", "r²SCAN single point, with a search for lower electronic states, in the DFT code, 2 runs (96 atoms): 375 to 442 s each on 8 vCPUs (AMD EPYC).", "PBEsol stresses of the perfect crystal, for its lattice, in the DFT code (3 atoms): 6 s on 16 vCPUs (AMD EPYC).", "PBEsol single point, with a search for lower electronic states, in the DFT code, 2 runs (96 atoms): 231 to 415 s each on 8 vCPUs (AMD EPYC, Intel Xeon).", "RPBE stresses of the perfect crystal, for its lattice, in the DFT code (3 atoms): 6 s on 16 vCPUs (AMD EPYC).", "RPBE single point, with a search for lower electronic states, in the DFT code, 2 runs (96 atoms): 228 to 277 s each on 8 vCPUs (AMD EPYC).", "r²SCAN single point, with a search for lower electronic states, in the DFT code, 5 runs (192 atoms): 48 to 268 s each on one H100.", "r²SCAN single point, with a search for lower electronic states, in the DFT code, 10 runs (192 atoms): 650 to 4,633 s each on 16 vCPUs (AMD EPYC, Intel Xeon, Intel Xeon 6975P-C).", "PBEsol single point, with a search for lower electronic states, in the DFT code (192 atoms): 516 s on 16 vCPUs (AMD EPYC).", "PBEsol single point, with a search for lower electronic states, in the DFT code, 4 runs (192 atoms): 30 to 41 s each on one H100.", "RPBE single point, with a search for lower electronic states, in the DFT code (192 atoms): 639 s on 16 vCPUs (AMD EPYC).", "RPBE single point, with a search for lower electronic states, in the DFT code, 4 runs (192 atoms): 27 to 49 s each on one H100.", "r²SCAN relaxation, 2 runs (192 atoms): 36 to 90 s each on one H100.", "r²SCAN relaxation, 10 runs (192 atoms): 464 to 2,007 s each on 16 vCPUs (AMD EPYC, Intel Xeon, Intel Xeon 6975P-C).", "r²SCAN single point, with a search for lower electronic states, in the DFT code, in which at least one calculation stopped for want of memory (192 atoms): 3,320 s on 16 vCPUs (Intel Xeon)."]}